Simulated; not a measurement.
{"formula": "Li2ZrO3", "space_group": "C2/c", "property": "relaxed structure and ground state", "method": {"name": "PBEsol", "program": "VASP 6.6.1", "in_general": "The crystal is relaxed with density functional theory in VASP, a plane-wave PAW code, using PBEsol, a GGA functional, with spin. DFT starts from a learned potential's guess (PET-MAD or PET-OMat) where that lies near the starting structure, and from the starting structure too where the guess goes far. A few collinear magnetic orders are tried wherever a moment survives, and the relaxation keeps the starting symmetry unless such an order lowers it. All this is at 0 K, for perfectly ordered crystals, without zero-point energy, spin–orbit coupling, a Hubbard U or long-range dispersion forces. VASP gives the energies, forces and stresses, and our own optimiser moves the atoms and the cell, with the stress corrected for the finite cutoff."}, "values": {"volume_Å3_per_atom": 10.0, "density_g_per_cm3": 4.24, "formation_energy_eV_per_atom": -2.802, "band_gap_eV": 3.87, "least_direct_gap_eV": 3.9, "magnetic_order": "none"}, "structure": {"cell": {"a": 5.338, "b": 9.017, "c": 5.369, "beta": 111.74}, "sites": [["Li", "4e", 0, 0.2427, 0.25], ["Li", "4e", 0, 0.9242, 0.25], ["Zr", "4e", 0, 0.5912, 0.25], ["O", "4c", 0.25, 0.25, 0], ["O", "8f", 0.2313, 0.4242, 0.511]], "relaxed_in": "PBEsol", "starting_structure": "a calculated one from the Materials Project", "before_relaxation": {"space_group": "C2/c", "cell": {"a": 5.349, "b": 9.029, "c": 5.385, "beta": 111.78}, "sites": [["Li", "4e", 0, 0.2403, 0.25], ["Li", "4e", 0, 0.9242, 0.25], ["Zr", "4e", 0, 0.5913, 0.25], ["O", "4c", 0.25, 0.25, 0], ["O", "8f", 0.2321, 0.4241, 0.5117]]}}, "notes_on_the_results": {"notes": ["Relaxed Li₂ZrO₃: space group C2/c, 12 atoms in the primitive cell, 10.00 Å³ per atom, 4.24 g/cm³", "Neighbours: Li1 has 6 O (2 at 2.15, 2 at 2.21 and 2 at 2.22 Å) [LiO₆ octahedron, angles 84 to 94°]. Li2 has 6 O (2 at 2.05, 2 at 2.17 and 2 at 2.35 Å) [LiO₆ octahedron, uneven bonds, angles 86 to 96°]. Zr has 6 O (2 at 2.08, 2 at 2.09 and 2 at 2.11 Å) [ZrO₆ octahedron, angles 83 to 93°]. O1 has 2 Zr at 2.08 Å and 4 Li (2 at 2.17 and 2 at 2.22 Å). O2 has 4 Li at 2.05 to 2.35 Å and 2 Zr at 2.09 and 2.11 Å. The shortest Li–Li distance is 2.87 Å, Li–Zr 3.00 Å and Zr–Zr 3.15 Å.", "Formation energy: −2.802 eV per atom, from bcc Li (space group Im-3m), hcp Zr (space group P6_3/mmc) and O₂ molecules.", "Magnetism: no moments survive from a start with parallel spins.", "Band gap (PBEsol): 3.87 eV, indirect, from Γ to the zone-boundary point k = (0, 1, 0). The least direct gap is 3.90 eV, at the zone-boundary point k = (0, 1, 0). Here k is in the reciprocal axes of the conventional cell."]}, "run_times": {"this_calculation": ["VASP, PBEsol single point, 2 runs (12 atoms): 25 s (36 k-points, spin-polarised, light settings) and 54 s (180 k-points) on 16 vCPUs.", "The learned potential PET-OMat, finite-difference Hessian to precondition DFT's relaxation (12 atoms): 10 s on 4 vCPUs (Intel Xeon).", "VASP, PBEsol relaxation (12 atoms, 36 k-points, 3 steps): 51 s on 16 vCPUs (Intel Xeon).", "VASP, PBEsol single point with band energies (12 atoms, 84 k-points, bands at 160 k-points): 81 s on 16 vCPUs (AMD EPYC).", "Together these used 57 vCPU-minutes."]}}